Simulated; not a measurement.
{"title": "Selective deposition: binding and first reactions of HfCp(NMe₂)₃ [(cyclopentadienyl)tris(dimethylamido)hafnium] on 4H-SiC(0001), with one OH on each top Si atom", "notation": "A star marks what is bound to the surface. Cp is cyclopentadienyl and NMe₂ is dimethylamido.", "series": [{"series": "Selective deposition: HfCp(NMe₂)₃ [(cyclopentadienyl)tris(dimethylamido)hafnium] on each surface", "what_changes": "the surface"}, {"series": "Selective deposition: each precursor on 4H-SiC(0001), with one OH on each top Si atom", "what_changes": "the precursor"}], "method": {"slab": "The slab was cut from the bulk crystal, with 4 bilayers and an H-capped back. The lowest bilayer and its H are held. The best arrangements from annealing with the learned potential PET-MAD-S were at most 0.01 eV lower in DFT. For this record DFT relaxed all but the 36 held atoms of the slab's 132 (Si₄₈C₄₈H₂₄O₁₂), in a periodic cell of 10.65 by 10.65 Å at 120° (0.98 nm²) that is 32.5 Å high.", "dft": "Plane-wave PAW DFT, with a cutoff of 540 eV (around which the plane waves fade out), the Γ point alone, Gaussian smearing of 0.01 eV and a dipole correction. Each gas is one molecule in a box, at the same cutoff. Structures were converged on r²SCAN+rVV10's own forces, to 0.03 eV/Å unless a doubt says otherwise, by our optimiser, in which a learned potential only chooses the next point. Each energy is then a single point with a search for lower electronic states, magnetic ones included. The values in HSE06-D3(BJ), optB88-vdW, rev-vdW-DF2 and ωB97M-V are such single points on r²SCAN+rVV10's structures, and not those methods' own minima or saddles.", "search_for_poses": "Poses of the whole molecule were proposed by the learned potential PET-MAD-S 1.6.0 and another learned potential, from 240 starts and by brief heating. DFT relaxed 7 of the lowest. The bound state is the lowest that stayed whole, of those and of the reactions' own starts, and a lower one may exist.", "search_for_reactions": "The sorts of reaction were chosen by rule, from the molecule's groups and the face's sites. Each was searched with the potential PET-MAD (PET-MAD-S 1.6, learned from r²SCAN without spin), with D3(BJ) added, from many docked starts at a few sites of each kind and from the lowest poses, by climbing from half-made bonds and by driving them. A second search with a learned potential proposed further paths. DFT followed the likeliest paths of the likeliest sorts, going by their tops and by how firmly their products are held. A product is its own path's, where one was joined, and a lower one may lie at another site. A saddle has a negative curvature in DFT, and was followed down on both sides. No barrier was searched for between the gas, the bound state and a path's own start. A lower path, or another reaction altogether, may exist.", "warnings": "The optimiser's points go through the program's interface for dynamics, which can warn of a trajectory's energy whenever the search jumps to an unrelated structure. A real change of electronic state at a given structure shows against its single point, and is then listed as a doubt.", "states": "All of these are r²SCAN+rVV10's, unless a key names another method. An atom's number is its place in the cell, and a bonded neighbour is any atom within about 1.3 times the sum of the covalent radii, which at a saddle can be a mere contact. Energies count from the surface before the step, with any arriving gas far away. An imaginary wavenumber is from DFT's curvature along a direction that the optimiser's model gave, so its size is a lower limit. A slab's gap and edges are those of the whole thin slab at its k-points, surface states and underside included, so they aren't the material's own. Where a molecule has no bound empty level, its LUMO is a state of its box. The dipole is the whole cell's, and is positive where its positive end is on top. Lists of vibrations hold the other atoms still, and so can give a smaller imaginary one. Positions are those of the molecule and the atoms that hold it, with the vacuum along +z."}, "known_errors": ["This method's transition states missed our check against measurements: r²SCAN+rVV10 put 18 of 19, mostly of small molecules on silicon and metals, lower against the gas than experiments do, and was off by 0.38 eV on average (76% of their mean size, or 3.7 decades in a rate at 250 °C), and rev-vdW-DF2 by 0.30 eV (59%). A second check judged r²SCAN+rVV10's mean errors by pass marks that we fixed beforehand. Its measurements are mostly of small molecules, and its desorptions mostly of weakly bound ones, near 200 K. The 55 free-energy barriers to desorption from metals were 22% off, mostly too high, which passes, but is no better than guessing one value for all (rev-vdW-DF2 was 30% off, mostly too low, and misses). Without Au and Ag r²SCAN+rVV10's error is 32%, which would miss. The 31 on bare oxides and graphite were 18% off, which passes (rev-vdW-DF2 was 29% off, and misses). The 20 prefactors of desorption were 1.5 decades off, mostly too high, which only just passes, but is no better than guessing one value for all. The 16 free-energy barriers to a first reaction on metals were 26% off, mostly too low, which misses (rev-vdW-DF2 was 26% off, mostly too low, and misses). The 14 free-energy barriers to a layer's decomposition on metals were 51% off, mostly too high, which misses, and is no better than guessing one value for all (rev-vdW-DF2 was 50% off, and misses). The worst was four times too high, in a perfect layer that left its fragments no free site, and 3 more layers gave no value. The 10 chances that a precursor reacts at a collision were 4.2 decades off, too high in 8, which misses, and is no better than guessing one value for all (rev-vdW-DF2 was 4.0 decades off, too high in 8, and misses). About half of those references are our estimates from the dose that saturates a face, whereas the calculation is for its best site. The 12 chances that H₂ or CH₄ reacts at a collision with a metal were 1.6 decades off, too high in 12, which passes (rev-vdW-DF2 was 1.0 decades off, too high in 10, and passes). The 43 full layers' densities were 27% off, which misses. On metals the outcome was right for 42 of 43 molecules that react on heating, and 18 of 27 that leave whole, which misses. Another 5 of its slowest cases hadn't ended. No rate was checked for a precursor of Mo, Ru or Hf, on a native oxide, or for any precursor on a layer.", "In r²SCAN+rVV10, 39 bound states moved by 0.02 eV on average (1% of the binding), and by 0.2 eV at most. The tops of 34 fastest reactions moved by 0.11 eV (11% of the barrier): four were lower by 0.1 to 0.5 eV, and three were higher, the worst by 0.8 and 1.2 eV. Once a slower reaction's top fell by 0.5 eV, which made it the fastest. Both searches share their potentials and their rules for sites, so they can miss the same path.", "Outside the rates, energies are electronic ones, extrapolated to no smearing, with no zero-point, thermal or entropy terms and no spin–orbit coupling. They hold for this slab and coverage, and the slab's size wasn't varied for this case.", "The face is one ideal slab, without steps, defects or impurities other than any that its description names, and it carries one such molecule in each cell.", "These are calculated steps on ideal slabs, and no forecast of whether or where a film grows, even where the methods agree. A rule that we built on such steps called 22 of 50 published cases of selective deposition rightly (44%), where always saying “no selectivity” gets 25."], "doubts": ["The full, ordered layer is an idealised ending. It ends on a hexagonally stacked bilayer, which is one of this polytype's two sorts of terrace."], "binding": {"value": {"quantity": "adsorption energy, which is negative where it binds. With its sign turned it's the barrier to desorption, if none lies in the way of adsorption", "eV": {"r²SCAN+rVV10": -0.78, "HSE06-D3(BJ)": -0.8, "optB88-vdW": -0.98, "rev-vdW-DF2": -0.64, "ωB97M-V": -0.88}, "agreement": "The slab's 5 methods with dispersion agree on the sign, and span 0.34 eV, or 44% of r²SCAN+rVV10's value."}, "relaxed_poses_above_the_lowest_in_r²SCAN+rVV10_eV": "0.00, 0.00, 0.01, 0.01, 0.01, 0.01, 0.06. These are the relaxations' own energies, before any search for a lower magnetic state.", "held_by": "no bond or hydrogen bond, going by distances", "shortest_distances_Å": {"its H to the face's O": 2.37}, "states": {"the surface alone": {"bonded_neighbours_Å": {"O129": "H130 0.97, Si95 1.65", "H130": "O129 0.97"}, "bader_charges_e": {"O129": -1.46, "H130": 0.63}, "gap_eV": {"r²SCAN+rVV10": 2.78, "HSE06-D3(BJ)": 3.37}, "band_edges_from_the_vacuum_eV": {"r²SCAN+rVV10": {"highest_filled": -5.78, "lowest_empty": -3.0}, "HSE06-D3(BJ)": {"highest_filled": -6.28, "lowest_empty": -2.91}}, "dipole_e_Å": -0.86}, "the free molecule": {"bonded_neighbours_Å": {"Hf133": "N163 2.04, N145 2.04, N154 2.05, C137 2.51, C136 2.53, C138 2.54, C134 2.55, C135 2.56", "H165": "C162 1.10", "H170": "C164 1.10"}, "bader_charges_e": {"Hf133": 2.35, "H165": -0.03, "H170": -0.03}, "homo_lumo_gap_eV": {"r²SCAN+rVV10": 3.76, "HSE06-D3(BJ)": 4.56}}, "the bound molecule": {"bonded_neighbours_Å": {"O129": "H130 0.97, Si95 1.65", "H130": "O129 0.97", "Hf133": "N145 2.04, N163 2.06, N154 2.06, C135 2.49, C134 2.51, C136 2.51, C137 2.55, C138 2.55", "H165": "C162 1.10", "H170": "C164 1.10"}, "bader_charges_e": {"O129": -1.46, "H130": 0.62, "Hf133": 2.35, "H165": -0.01, "H170": 0.0, "sum over the atoms from the gas": 0.03}, "gap_eV": {"r²SCAN+rVV10": 1.69, "HSE06-D3(BJ)": 2.34}, "dipole_e_Å": -0.84}}, "vibrations": {"method": "r²SCAN+rVV10, harmonic, with imaginary wavenumbers written as negative", "moving_atoms": "C11H23HfN3", "zero_point_energy_less_the_reactants_eV": 0.04, "wavenumbers_per_cm": [3230, 3216, 3215, 3203, 3199, 3103, 3097, 3081, 3077, 3069, 3062, 3004, 3003, 2997, 2959, 2957, 2949, 2932, 2926, 2922, 2918, 2917, 2910, 1511, 1506, 1504, 1494, 1488, 1486, 1483, 1479, 1477, 1472, 1466, 1465, 1465, 1456, 1453, 1447, 1446, 1426, 1421, 1420, 1390, 1387, 1292, 1269, 1268, 1264, 1168, 1153, 1153, 1151, 1148, 1144, 1143, 1102, 1101, 1098, 1092, 1084, 1073, 1072, 1070, 1041, 1039, 981, 967, 953, 910, 899, 864, 861, 809, 804, 798, 632, 630, 533, 526, 523, 353, 332, 327, 314, 303, 298, 285, 262, 255, 248, 239, 227, 214, 208, 205, 198, 185, 170, 143, 137, 121, 119, 111, 107, 89, 75, 54, 45, 38, 30, 23, 16, 9]}, "positions_Å": "Si95 -5.32 6.13 15.26; O129 -5.24 6.06 16.90; H130 -6.06 5.72 17.30; Hf133 -2.32 4.23 20.94; C134 -1.02 6.32 21.38; C135 -0.42 5.28 22.14; C136 0.17 4.37 21.23; C137 -0.07 4.84 19.92; C138 -0.80 6.05 20.01; H139 -1.56 7.16 21.79; H140 -0.41 5.20 23.22; H141 0.69 3.46 21.50; H142 0.24 4.36 19.00; H143 -1.15 6.65 19.19; C144 -2.65 2.82 23.65; N145 -3.18 3.83 22.75; C146 -4.09 4.72 23.45; H147 -2.10 3.27 24.49; H148 -3.46 2.21 24.08; H149 -1.97 2.15 23.11; H150 -4.49 5.47 22.77; H151 -4.93 4.17 23.89; H152 -3.59 5.25 24.28; C153 -3.23 1.35 20.52; N154 -2.12 2.27 20.32; C155 -0.98 1.53 19.81; H156 -4.05 1.82 21.05; H157 -3.61 0.94 19.57; H158 -2.91 0.49 21.13; H159 -1.24 0.99 18.89; H160 -0.14 2.18 19.59; H161 -0.64 0.78 20.54; C162 -5.15 4.52 20.03; N163 -3.91 5.26 20.14; C164 -4.17 6.68 19.99; H165 -5.64 4.66 19.06; H166 -4.98 3.44 20.14; H167 -5.87 4.82 20.81; H168 -3.24 7.26 20.04; H169 -4.83 7.05 20.79; H170 -4.66 6.91 19.04"}, "reactions": [{"sort": "exchange of its NMe₂ with the face's O–H", "equation": "O–H* + HfCp(NMe₂)₃ → O–Hf(C₅H₅)(NMe₂)₂* + HNMe₂", "outcome": "DFT joined no sound path from the reactants to the product. A further search near the proposed top found a saddle. The product has a lower form, which a learned potential found and DFT relaxed, and the way to it wasn't calculated.", "doubts": ["Some of these results are doubtful; see the notes after them."], "values": [{"quantity": "barrier, from the bound molecule to the highest saddle", "eV": {"r²SCAN+rVV10": 0.21, "HSE06-D3(BJ)": 0.23, "optB88-vdW": 0.23, "rev-vdW-DF2": 0.22, "ωB97M-V": 0.29}, "agreement": "The slab's 5 methods with dispersion span 0.08 eV, or 38% of r²SCAN+rVV10's value."}, {"quantity": "energy of the highest saddle, from the reactants apart", "eV": {"r²SCAN+rVV10": -0.56, "HSE06-D3(BJ)": -0.58, "optB88-vdW": -0.75, "rev-vdW-DF2": -0.43, "ωB97M-V": -0.6}, "agreement": "The slab's 5 methods with dispersion agree on the sign, and span 0.32 eV, or 57% of r²SCAN+rVV10's value."}, {"quantity": "reaction energy with the by-product in the gas, from the reactants apart", "eV": {"r²SCAN+rVV10": -0.86, "HSE06-D3(BJ)": -0.93, "optB88-vdW": -0.98, "rev-vdW-DF2": -0.65, "ωB97M-V": -0.97}, "agreement": "The slab's 5 methods with dispersion agree on the sign, and span 0.33 eV, or 38% of r²SCAN+rVV10's value."}, {"quantity": "the same, with the product in its settled form", "eV": {"r²SCAN+rVV10": -0.98, "HSE06-D3(BJ)": -1.06, "optB88-vdW": -1.06, "rev-vdW-DF2": -0.76, "ωB97M-V": -1.15}, "agreement": "The slab's 5 methods with dispersion agree on the sign, and span 0.39 eV, or 40% of r²SCAN+rVV10's value."}], "states": [{"state": "the saddle", "lengths_Å": {"H114–N154": 1.39, "Hf133–O113": 3.9, "O113–H114": 1.15, "Hf133–N154": 2.2}, "imaginary_wavenumber_per_cm": 525, "bonded_neighbours_Å": {"O113": "H114 1.15, Si87 1.61", "H114": "O113 1.15", "Hf133": "N163 2.02, N145 2.04, N154 2.20, C135 2.48, C134 2.48, C138 2.51, C136 2.52, C137 2.54", "N154": "C155 1.47, C153 1.48, Hf133 2.20"}, "bader_charges_e": {"O113": -1.53, "H114": 0.6, "Hf133": 2.35, "N154": -1.23}, "gap_eV": {"r²SCAN+rVV10": 2.78, "HSE06-D3(BJ)": 3.37}, "dipole_e_Å": -0.24}, {"state": "the surface after the step", "is": "a minimum", "lengths_Å": {"Hf133–O125": 2.06, "Hf133–O111": 2.4}, "bonded_neighbours_Å": {"O111": "H112 0.98, Si86 1.70, Hf133 2.40", "O125": "Si93 1.61, Hf133 2.06", "Hf133": "N163 2.02, N145 2.09, O125 2.06, O111 2.40, O119 2.46, C136 2.43"}, "bader_charges_e": {"O111": -1.47, "O125": -1.54, "Hf133": 2.54}, "gap_eV": {"r²SCAN+rVV10": 1.62, "HSE06-D3(BJ)": 2.11}, "band_edges_from_the_vacuum_eV": {"r²SCAN+rVV10": {"highest_filled": -5.07, "lowest_empty": -3.45}, "HSE06-D3(BJ)": {"highest_filled": -5.5, "lowest_empty": -3.39}}, "dipole_e_Å": -1.1, "other_bonds_since_the_reactants": "O119–Hf133 formed, and Hf133–C134, Hf133–C137 and Hf133–C138 parted"}, {"state": "the settled product", "bonded_neighbours_Å": {"O111": "H112 0.97, Si86 1.65", "O125": "Si93 1.63, Hf133 2.03", "Hf133": "O125 2.03, N163 2.06, N145 2.11, C138 2.50, C137 2.55, C134 2.58, C136 2.62, C135 2.64"}, "bader_charges_e": {"O111": -1.46, "O125": -1.53, "Hf133": 2.48}, "gap_eV": {"r²SCAN+rVV10": 2.09, "HSE06-D3(BJ)": 2.73}, "dipole_e_Å": -0.69}], "vibrations_at_its_top": {"method": "r²SCAN+rVV10, harmonic, with imaginary wavenumbers written as negative", "moving_atoms": "C11H27HfN3O2", "zero_point_energy_less_the_reactants_eV": -0.01, "wavenumbers_per_cm": [3627, 3536, 3410, 3237, 3226, 3212, 3204, 3193, 3122, 3118, 3109, 3101, 3056, 3054, 3051, 3043, 3039, 3000, 2980, 2971, 2963, 2961, 2950, 2944, 2931, 2923, 1523, 1515, 1508, 1498, 1491, 1489, 1486, 1482, 1479, 1471, 1469, 1468, 1461, 1459, 1458, 1454, 1454, 1429, 1426, 1421, 1391, 1386, 1385, 1365, 1288, 1277, 1275, 1237, 1166, 1154, 1152, 1151, 1147, 1145, 1134, 1110, 1102, 1097, 1094, 1091, 1083, 1077, 1068, 1049, 1049, 1038, 1032, 995, 974, 954, 951, 911, 909, 866, 859, 846, 819, 812, 699, 687, 668, 653, 633, 631, 542, 530, 518, 503, 496, 371, 345, 329, 323, 303, 294, 288, 284, 281, 270, 264, 261, 247, 239, 234, 226, 220, 218, 210, 207, 173, 164, 157, 140, 130, 118, 117, 98, 89, 73, 56, 53, 49, 34, 21, 18, -487]}, "positions_Å": {"the saddle": "Si87 -5.29 9.22 15.37; O113 -5.04 9.19 16.96; H114 -5.35 9.44 18.04; O125 0.07 9.12 16.90; H126 -0.75 8.77 17.26; Hf133 -3.90 9.18 20.69; C134 -3.52 7.10 21.99; C135 -4.50 6.80 21.02; C136 -3.90 6.85 19.73; C137 -2.54 7.18 19.91; C138 -2.30 7.35 21.30; H139 -3.67 7.15 23.05; H140 -5.54 6.57 21.22; H141 -4.39 6.70 18.78; H142 -1.83 7.31 19.11; H143 -1.37 7.63 21.76; C144 -5.67 9.54 23.11; N145 -4.50 10.05 22.44; C146 -3.77 10.96 23.29; H147 -5.42 9.07 24.08; H148 -6.40 10.34 23.32; H149 -6.19 8.79 22.50; H150 -2.85 11.30 22.81; H151 -4.37 11.85 23.54; H152 -3.49 10.49 24.24; C153 -6.09 10.98 19.63; N154 -5.61 9.61 19.39; C155 -6.77 8.70 19.54; H156 -5.31 11.71 19.39; H157 -6.95 11.19 18.99; H158 -6.40 11.13 20.67; H159 -7.60 9.08 18.93; H160 -6.52 7.71 19.16; H161 -7.11 8.63 20.58; C162 -2.62 11.75 20.17; N163 -2.31 10.32 20.20; C164 -0.91 10.12 19.90; H165 -2.51 12.17 19.16; H166 -3.64 11.94 20.52; H167 -1.94 12.30 20.84; H168 -0.65 9.06 19.92; H169 -0.27 10.64 20.63; H170 -0.65 10.50 18.91", "the surface after the step": "Si87 -5.33 9.21 15.25; O111 -2.58 7.80 16.95; O113 -5.26 9.17 16.89; H114 -6.08 8.88 17.32; O119 -2.62 10.75 16.92; O125 -0.13 9.19 16.93; Hf133 -1.47 9.26 18.49; C134 -3.17 8.60 21.60; C135 -3.10 9.78 20.86; C136 -3.64 9.53 19.55; C137 -4.08 8.15 19.57; C138 -3.78 7.61 20.81; H139 -2.81 8.47 22.61; H140 -2.74 10.73 21.23; H141 -4.13 10.29 18.96; H142 -4.65 7.67 18.79; H143 -3.97 6.58 21.11; C144 0.77 11.11 19.55; N145 -0.62 11.06 19.13; C146 -1.34 12.22 19.63; H147 1.26 12.02 19.17; H148 0.87 11.14 20.64; H149 1.33 10.25 19.18; H150 -2.39 12.20 19.34; H151 -1.29 12.29 20.73; H152 -0.91 13.15 19.22; C162 -1.01 6.44 19.64; N163 -0.67 7.85 19.69; C164 0.10 8.11 20.89; H165 -1.53 6.14 20.56; H166 -1.69 6.22 18.81; H167 -0.11 5.81 19.54; H168 0.25 9.17 21.05; H169 1.08 7.61 20.86; H170 -0.44 7.73 21.77"}, "notes_on_the_results": {"doubts": ["Its saddle is that of one stage of the reaction, and wasn't joined to the reactants and the product, so a higher one may lie on the way."]}}, {"sort": "exchange of its C₅H₅ with the face's O–H", "equation": "O–H* + HfCp(NMe₂)₃ → O–Hf(NMe₂)₃* + CpH", "reacting_bonds": {"where_the_path's_search_began": "at an OH bonded to one Si, with that group's own hydrogen", "bonds_to_form": ["H110–C138", "Hf133–O109"], "bonds_to_break": ["O109–H110"], "bonds_free_to_break_or_stay": ["Hf133–C134", "Hf133–C135", "Hf133–C136", "Hf133–C137", "Hf133–C138"]}, "outcome": "One saddle was found on the path.", "doubts": ["Some of these results are doubtful; see the notes after them."], "values": [{"quantity": "barrier, from the bound molecule to the highest saddle", "eV": {"r²SCAN+rVV10": 1.96, "HSE06-D3(BJ)": 2.1, "optB88-vdW": 1.83, "rev-vdW-DF2": 1.88, "ωB97M-V": 2.14}, "agreement": "The slab's 5 methods with dispersion span 0.31 eV, or 16% of r²SCAN+rVV10's value."}, {"quantity": "energy of the highest saddle, from the reactants apart", "eV": {"r²SCAN+rVV10": 1.19, "HSE06-D3(BJ)": 1.3, "optB88-vdW": 0.84, "rev-vdW-DF2": 1.23, "ωB97M-V": 1.25}, "agreement": "The slab's 5 methods with dispersion agree on the sign, and span 0.46 eV, or 39% of r²SCAN+rVV10's value."}, {"quantity": "energy of the path's last minimum, from the reactants apart. It lies near or above the products apart, and no barrier between the two is known", "eV": {"r²SCAN+rVV10": -0.54, "HSE06-D3(BJ)": -0.69, "optB88-vdW": -0.79, "rev-vdW-DF2": -0.37, "ωB97M-V": -0.73}, "agreement": "The slab's 5 methods with dispersion agree on the sign, and span 0.42 eV, or 78% of r²SCAN+rVV10's value."}, {"quantity": "reaction energy with the by-product in the gas, from the reactants apart", "eV": {"r²SCAN+rVV10": -1.12, "HSE06-D3(BJ)": -1.17, "optB88-vdW": -1.31, "rev-vdW-DF2": -0.97, "ωB97M-V": -1.22}, "agreement": "The slab's 5 methods with dispersion agree on the sign, and span 0.34 eV, or 30% of r²SCAN+rVV10's value."}], "states": [{"state": "the saddle", "is": "a saddle", "energy_eV": 1.19, "lengths_Å": {"H110–C138": 1.12, "Hf133–O109": 3.13, "O109–H110": 1.99, "Hf133–C134": 2.48, "Hf133–C135": 2.62, "Hf133–C136": 2.83, "Hf133–C137": 2.83, "Hf133–C138": 2.64}, "angles_deg": {"O109–H110–C138": 144, "Hf133–C138–H110": 73, "H110–O109–Hf133": 54, "C134–Hf133–O109": 72, "C135–Hf133–O109": 103, "C136–Hf133–O109": 111, "C137–Hf133–O109": 89, "C138–Hf133–O109": 61}, "imaginary_wavenumber_per_cm": 24, "bonded_neighbours_Å": {"O109": "Si85 1.62", "H110": "C138 1.12", "Hf133": "N145 2.01, N163 2.02, N154 2.05, C134 2.48, C135 2.62, C138 2.64, C137 2.83, C136 2.83, C164 2.85", "C134": "H139 1.09, C135 1.37, C138 1.49, Hf133 2.48", "C135": "H140 1.08, C134 1.37, C136 1.45, Hf133 2.62", "C136": "H141 1.08, C137 1.36, C135 1.45, Hf133 2.83", "C137": "H142 1.08, C136 1.36, C138 1.48, Hf133 2.83", "C138": "H143 1.11, H110 1.12, C137 1.48, C134 1.49, Hf133 2.64"}, "bader_charges_e": {"O109": -1.58, "H110": 0.18, "Hf133": 2.37, "C134": -0.19, "C135": -0.12, "C136": -0.07, "C137": -0.09, "C138": -0.18}, "gap_eV": {"r²SCAN+rVV10": 1.89, "HSE06-D3(BJ)": 2.65}, "dipole_e_Å": 0.05}, {"state": "the path's end", "is": "a minimum", "energy_eV": -0.54, "lengths_Å": {"H110–C138": 1.1, "Hf133–O109": 2.0, "O109–H110": 4.43, "Hf133–C134": 2.24, "Hf133–C135": 2.85, "Hf133–C136": 4.18, "Hf133–C137": 4.41, "Hf133–C138": 3.48}, "bonded_neighbours_Å": {"O109": "Si85 1.63, Hf133 2.00", "H110": "C138 1.10", "Hf133": "O109 2.00, N145 2.06, N163 2.07, N154 2.53, C134 2.24, C135 2.85", "C134": "H139 1.10, C135 1.54, C138 1.54, Hf133 2.24", "C135": "H140 1.09, C136 1.51, C134 1.54, N154 1.52, Hf133 2.85", "C136": "H141 1.08, C137 1.33, C135 1.51", "C137": "H142 1.09, C136 1.33, C138 1.50", "C138": "H143 1.09, H110 1.10, C137 1.50, C134 1.54"}, "bader_charges_e": {"O109": -1.53, "H110": -0.03, "Hf133": 2.47, "C134": -0.41, "C135": 0.28, "C136": -0.06, "C137": -0.04, "C138": 0.06}, "gap_eV": {"r²SCAN+rVV10": 2.77, "HSE06-D3(BJ)": 3.36}, "dipole_e_Å": -0.2, "other_bonds_since_the_reactants": "C135–N154 formed, and Hf133–N154 parted"}, {"state": "the surface after the step", "is": "a minimum", "lengths_Å": {"Hf133–O109": 2.03}, "bonded_neighbours_Å": {"O109": "Si85 1.60, Hf133 2.03", "Hf133": "O109 2.03, O111 2.45, O129 2.45, N145 2.04, N154 2.07, N163 2.14"}, "bader_charges_e": {"O109": -1.54, "Hf133": 2.56}, "gap_eV": {"r²SCAN+rVV10": 1.94, "HSE06-D3(BJ)": 2.62}, "band_edges_from_the_vacuum_eV": {"r²SCAN+rVV10": {"highest_filled": -4.82, "lowest_empty": -2.87}, "HSE06-D3(BJ)": {"highest_filled": -5.42, "lowest_empty": -2.8}}, "dipole_e_Å": -0.79, "other_bonds_since_the_reactants": "O111–Hf133 and O129–Hf133 formed"}], "notes_on_the_results": {"doubts": ["By the path's end, C135–N154 formed, and Hf133–N154 parted too. The energies include that.", "At the saddle none of the step's own bonds is clearly forming or breaking: each is either well beyond a bond's length or little changed by the unstable mode, in which H110 moves most. So it's either a very loose saddle or that of another motion on the way, such as a group's turning. Values that rest on it are this path's, and a better path may lie lower."]}}], "rates": {"about": "Rates are by transition-state theory, from each named method's energies on r²SCAN+rVV10's structures, with a value for each temperature. The spread is the range of the methods' logarithms. rev-vdW-DF2 and optB88-vdW are close kin, so their agreement shows little. Gases are ideal, with their translation, rigid rotation, symmetry number and spin. Calculated vibrations are r²SCAN+rVV10's harmonic ones, of the whole molecule and of the surface's light atoms that it engages. A small imaginary one counts as real, and any under 50 cm⁻¹ is raised to that. Estimated vibrations come from a rule of ours, which turns a gas's rigid motions into soft vibrations and is fitted to calculated ones, so their prefactors are only typical ones. On 919 calculated states, most of them outside that fit, it misses the free energy's thermal part by 12% on average (about 13-fold in a rate at 280 °C), and by far more with bulky ligands, so it's shifted to match a like calculated state where there is one. Every site is taken to cover 0.2 nm², to match the calculated one, to ignore its neighbours and to trap each molecule that strikes it while it's empty. Desorption follows from that by detailed balance. “At once” marks a constant over kT/h, about 10¹³ s⁻¹, where this theory fails and no spread is given. A reaction's rate is how fast an unreacted site is converted for good, if that were its only reaction. A product can fall back until its by-product leaves, or until a further step uses it up, which is assumed to take a second. Only the time that a site spends unreacted is counted, so a rate can exceed that step's. The rate includes the wait for a molecule, so it can't exceed the collisions, and methods that all reach that limit may still differ on the barrier. Tunnelling, other conformers and a weakly bound molecule's free gliding are left out, so the spread isn't the whole error. These are single steps on an ideal face, and not rates of growth.", "celsius": [150, 250, 350, 450], "gas_pressure_Pa": 10, "log10_collisions_with_a_site_per_second": [4.1, 4.1, 4.0, 4.0], "the_whole_molecule": {"vibrations": "calculated", "entropy_of_adsorption_J_per_mol_K_at_250_C_and_1_bar": -216, "desorption": {"log10_prefactor_per_second_at_250_C": 19.1, "arrhenius_activation_energy_eV_at_250_C": {"r²SCAN+rVV10": 0.65, "optB88-vdW": 0.86, "HSE06-D3(BJ)": 0.68, "ωB97M-V": 0.76}, "log10_rate_constant_per_second": {"r²SCAN+rVV10": [11.3, 12.8, "at once", "at once"], "rev-vdW-DF2": [12.9, "at once", "at once", "at once"], "optB88-vdW": [8.8, 10.8, 12.1, 13.1], "HSE06-D3(BJ)": [10.9, 12.5, "at once", "at once"], "ωB97M-V": [10.0, 11.8, 12.9, "at once"], "spread": [4.1, null, null, null]}}, "log10_share_of_sites_taken_if_it_did_not_react": {"r²SCAN+rVV10": [-7.2, -8.7, -9.8, -10.5], "rev-vdW-DF2": [-8.7, -10.0, -10.8, -11.4], "optB88-vdW": [-4.7, -6.7, -8.1, -9.1], "HSE06-D3(BJ)": [-6.8, -8.5, -9.5, -10.3], "ωB97M-V": [-5.9, -7.7, -8.9, -9.7], "spread": [4.0, 3.3, 2.7, 2.3]}}, "reactions": [{"equation": "O–H* + HfCp(NMe₂)₃ → O–Hf(C₅H₅)(NMe₂)₂* + HNMe₂", "vibrations": "calculated", "over_its_transition_state_from_the_bound_molecule": {"log10_prefactor_per_second_at_250_C": 11.5, "arrhenius_activation_energy_eV_at_250_C": {"r²SCAN+rVV10": 0.13, "rev-vdW-DF2": 0.14, "optB88-vdW": 0.15, "HSE06-D3(BJ)": 0.15, "ωB97M-V": 0.21}, "log10_rate_constant_per_second": {"r²SCAN+rVV10": [9.9, 10.2, 10.4, 10.6], "rev-vdW-DF2": [9.9, 10.2, 10.4, 10.5], "optB88-vdW": [9.7, 10.0, 10.3, 10.4], "HSE06-D3(BJ)": [9.7, 10.1, 10.3, 10.4], "ωB97M-V": [9.0, 9.5, 9.8, 10.0], "spread": [0.9, 0.7, 0.6, 0.6]}}, "log10_chance_that_a_colliding_molecule_reacts_before_it_leaves": {"r²SCAN+rVV10": [-1.4, -2.6, -3.4, -3.9], "rev-vdW-DF2": [-3.0, -3.9, -4.5, -4.9], "optB88-vdW": [-0.1, -0.8, -1.9, -2.6], "HSE06-D3(BJ)": [-1.3, -2.5, -3.3, -3.9], "ωB97M-V": [-1.0, -2.3, -3.1, -3.7], "spread": [2.9, 3.1, 2.6, 2.3]}, "log10_rate_per_site_per_second_if_it_were_the_only_reaction": {"r²SCAN+rVV10": [2.7, 1.5, 0.6, 0.1], "rev-vdW-DF2": [1.1, 0.2, -0.5, -0.9], "optB88-vdW": [4.1, 3.2, 2.2, 1.4], "HSE06-D3(BJ)": [2.9, 1.6, 0.7, 0.1], "ωB97M-V": [3.1, 1.8, 0.9, 0.3], "spread": [3.0, 3.0, 2.7, 2.3]}}, {"equation": "O–H* + HfCp(NMe₂)₃ → O–Hf(NMe₂)₃* + CpH", "vibrations": "calculated and estimated", "over_its_transition_state_from_the_bound_molecule": {"log10_prefactor_per_second_at_250_C": 11.5, "log10_rate_constant_per_second": {"r²SCAN+rVV10": [-11.6, -7.2, -4.2, -2.0], "rev-vdW-DF2": [-10.6, -6.3, -3.5, -1.4], "optB88-vdW": [-9.9, -5.8, -3.1, -1.1], "HSE06-D3(BJ)": [-13.3, -8.5, -5.3, -3.0], "ωB97M-V": [-13.7, -8.8, -5.6, -3.2], "spread": [3.8, 3.0, 2.5, 2.1]}}, "log10_rate_per_site_per_second_if_it_were_the_only_reaction": {"r²SCAN+rVV10": [-18.8, -15.9, -14.0, -12.5], "rev-vdW-DF2": [-19.3, -16.3, -14.3, -12.8], "optB88-vdW": [-14.7, -12.6, -11.2, -10.1], "HSE06-D3(BJ)": [-20.1, -17.0, -14.9, -13.3], "ωB97M-V": [-19.5, -16.5, -14.5, -13.0], "spread": [5.4, 4.4, 3.7, 3.2]}}]}, "run_times": ["placing of the adsorbate's starts, by geometry alone: 12 s on 4 vCPUs (Intel Xeon).", "relaxations with a learned potential, and not DFT, 2 runs (170 atoms): 2 to 78 s each on one shared H100.", "anneals by molecular dynamics, and relaxations with a learned potential, and not DFT, 3 runs (159 to 170 atoms): 49 to 72 s each on one shared H100.", "search for poses with the learned potential PET-MAD-S 1.6.0 and D3 (170 atoms): 2,495 s on 16 vCPUs (AMD EPYC).", "r²SCAN+rVV10 relaxation, with the learned potential PET-MAD choosing the steps, 14 runs (132 to 170 atoms): 39 to 364 s each on 16 vCPUs (AMD EPYC, Intel Xeon).", "r²SCAN+rVV10 single point, with a search for lower electronic states, 12 runs (132 to 170 atoms): 54 to 287 s each on 16 vCPUs (AMD EPYC, Intel Xeon).", "r²SCAN+rVV10 relaxation of a molecule in the DFT code, with the learned potential PET-MAD choosing the steps (38 atoms): 79 s on 16 vCPUs (AMD EPYC).", "r²SCAN+rVV10 single point of a molecule in the DFT code, with a search for lower electronic states (38 atoms): 49 s on 16 vCPUs (AMD EPYC).", "search for the step's paths with the learned potential PET-MAD and D3(BJ), 2 runs (170 atoms): 11,442 to 14,027 s each on 16 vCPUs (AMD EPYC).", "first guesses at the step's saddles with the learned potential PET-MAD and D3(BJ), 2 runs (170 atoms): 742 to 912 s each on 16 vCPUs (AMD EPYC, Intel Xeon).", "searches for saddles and their ends with a learned potential, and not DFT, 6 runs (170 atoms): 37 to 628 s each on one shared H100.", "turning groups about their bonds, with no energies, 2 runs: 3 to 4 s each on 4 vCPUs (AMD EPYC).", "checks of the proposed structures with the learned potential PET-MAD and D3(BJ), 2 runs (170 atoms): 487 to 599 s each on 8 vCPUs (Intel Xeon).", "r²SCAN+rVV10 search for saddles and their ends in the DFT code, with the learned potential PET-MAD choosing the steps, 2 runs (170 atoms): 1,767 to 7,229 s each on 32 vCPUs (AMD EPYC, Intel Xeon).", "search for the lowest product with the learned potential PET-MAD and D3(BJ) (170 atoms): 1,718 s on 16 vCPUs (AMD EPYC).", "r²SCAN+rVV10 relaxation of a molecule in the DFT code, with the learned potential PET-MAD choosing the steps, 2 runs (10 to 11 atoms): 30 to 39 s each on 8 vCPUs (AMD EPYC, Intel Xeon).", "r²SCAN+rVV10 single point of a molecule in the DFT code, with a search for lower electronic states, 2 runs (10 to 11 atoms): 31 to 41 s each on 8 vCPUs (AMD EPYC, Intel Xeon).", "r²SCAN+rVV10 search near a path's top in the DFT code, with the learned potential PET-MAD choosing the steps (170 atoms): 872 s on 16 vCPUs (Intel Xeon).", "rev-vdW-DF2 single point, with a search for lower electronic states, 5 runs (132 to 170 atoms): 31 to 148 s each on 16 vCPUs (AMD EPYC, Intel Xeon).", "optB88-vdW single point, with a search for lower electronic states, 5 runs (132 to 170 atoms): 33 to 142 s each on 16 vCPUs (AMD EPYC, Intel Xeon).", "HSE06-D3(BJ) single point, with a search for lower electronic states, 5 runs (132 to 170 atoms): 134 to 232 s each on 16 vCPUs (AMD EPYC).", "ωB97M-V single point, with a search for lower electronic states, 5 runs (132 to 170 atoms): 509 to 1,098 s each on 16 vCPUs (AMD EPYC, Intel Xeon).", "rev-vdW-DF2 single point of a molecule in the DFT code, with a search for lower electronic states (38 atoms): 27 s on 16 vCPUs (AMD EPYC).", "optB88-vdW single point of a molecule in the DFT code, with a search for lower electronic states (38 atoms): 33 s on 16 vCPUs (AMD EPYC).", "HSE06-D3(BJ) single point of a molecule in the DFT code, with a search for lower electronic states (38 atoms): 15 s on one H200.", "ωB97M-V single point of a molecule in the DFT code, with a search for lower electronic states (38 atoms): 43 s on one H200.", "rev-vdW-DF2 single point of a molecule in the DFT code, with a search for lower electronic states, 2 runs (10 to 11 atoms): 17 to 25 s each on 8 vCPUs (AMD EPYC).", "optB88-vdW single point of a molecule in the DFT code, with a search for lower electronic states, 2 runs (10 to 11 atoms): 22 to 23 s each on 8 vCPUs (AMD EPYC).", "HSE06-D3(BJ) single point of a molecule in the DFT code, with a search for lower electronic states, 2 runs (10 to 11 atoms): 25 to 32 s each on 8 vCPUs (AMD EPYC).", "ωB97M-V single point of a molecule in the DFT code, with a search for lower electronic states, 2 runs (10 to 11 atoms): 60 to 72 s each on 8 vCPUs (AMD EPYC).", "rev-vdW-DF2 single points on 4 structures in the DFT code, with a search for lower electronic states (170 atoms): 366 s on 16 vCPUs (Intel Xeon).", "optB88-vdW single points on 4 structures in the DFT code, with a search for lower electronic states (170 atoms): 415 s on 16 vCPUs (Intel Xeon).", "HSE06-D3(BJ) single points on 4 structures in the DFT code, with a search for lower electronic states (170 atoms): 1,396 s on 16 vCPUs (Intel Xeon).", "ωB97M-V single points on 4 structures in the DFT code, with a search for lower electronic states (170 atoms): 3,645 s on 16 vCPUs (Intel Xeon).", "r²SCAN+rVV10 force constants by finite differences in the DFT code, 13 runs (38 to 170 atoms): 435 to 2,668 s each on 16 vCPUs (AMD EPYC, Intel Xeon).", "r²SCAN+rVV10 force constants by finite differences in the DFT code (10 atoms): 647 s on 8 vCPUs (Intel Xeon)."]}